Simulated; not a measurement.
{"formula": "PbSbO2Cl", "space_group": "Cmcm", "property": "quasiparticle band gap", "method": {"name": "G₀W₀ from r²SCAN, without phonons or spin–orbit coupling, but for the values that name the coupling", "program": "dft", "known_error": "In our tests on nine simple compounds of Tl, Pb or Bi, G₀W₀ from r²SCAN was 0.3 eV too wide on average with spin–orbit coupling."}, "notes": ["For the gap with spin–orbit coupling, each band edge is moved as the coupling moves it in r²SCAN.", "Excitons absorb light below this gap: by some tens of meV in a covalent semiconductor, by up to several tenths of an eV in an oxide, and by 1 to 4 eV where molecular ions or separate groups, such as NO₂⁻ or VO₄³⁻, hold them.", "The DFT code gives the quasiparticle levels, and our own scripts extrapolate them in plane waves and k-points and interpolate them onto a denser mesh of k-points.", "Coordinates of k are in the reciprocal axes of the conventional cell."], "caution": "Some of these results are doubtful; see the notes after them.", "values": {"band_gap_eV": 3.38, "gap_type": "direct, or nearly so", "valence_top_at": "Γ", "conduction_bottom_at": "Γ", "least_direct_gap_eV": 3.38, "numerical_error_eV": 0.07, "quasiparticle_weight_at_valence_top": 0.78, "quasiparticle_weight_at_conduction_bottom": 0.83, "gap_between_the_same_states_in_r²SCAN_eV": 2.36, "gap_between_the_same_states_with_bare_exchange_eV": 8.6, "band_gap_with_spin_orbit_eV": 3.22, "gap_type_with_spin_orbit": "direct", "least_direct_gap_with_spin_orbit_eV": 3.22}, "structure": {"cell": {"a": 5.632, "b": 12.356, "c": 5.457}, "sites": [["Pb", "4c", 0, 0.1178, 0.25], ["Sb", "4c", 0, 0.4215, 0.25], ["O", "8e", 0.2741, 0, 0], ["Cl", "4c", 0, 0.7569, 0.25]], "relaxed_in": "r²SCAN", "starting_structure": "a measured one from the Crystallography Open Database"}, "ground_state": {"method": "r²SCAN", "program": "dft", "energy_above_hull_meV_per_atom": 0, "band_gap_eV": 2.36, "band_gap_with_spin_orbit_eV": 2.2, "magnetic_order": "none"}, "notes_on_the_results": {"notes": ["Other k-points, in another valley or along a flat band, lie so near an edge in energy that whether the gap is direct is too close to tell. Taken at face value, the valence band is 0.04 eV lower at a point near k = (0.23, 0, 0) than at Γ.", "On 48 k-points, with the screening and the empty bands cut off at 100 eV, G₀W₀'s gap is an unconverged 3.01 eV. Extrapolating the mesh, from 27 and 48 points, changes that by −0.01 eV. Extrapolating the basis, by runs with harder PAW files and cutoffs of up to 260 eV on a coarser mesh, and by a remainder that is fitted to higher cutoffs in small cells, changes it by +0.38 eV. The numerical error is about ±0.07 eV, mostly from the basis."]}, "run_times": {"this_property": ["G₀W₀@r²SCAN quasiparticle energies with their ground state, 4 runs (10 atoms): from 8 s (4 k-points, 479 bands, 100 eV screening cutoff) to 24 s (4 k-points, 976 bands, 165 eV screening cutoff) on 4 vCPUs (AMD EPYC), summing to 66 s.", "G₀W₀@r²SCAN quasiparticle energies with their ground state, 2 runs (10 atoms): 18 s (48 k-points, 479 bands, 100 eV screening cutoff) and 27 s (4 k-points, 1,870 bands, 260 eV screening cutoff) on 16 vCPUs (AMD EPYC).", "r²SCAN single point with band energies (10 atoms, 48 k-points, bands at 18 k-points): 6 s on 4 vCPUs (AMD EPYC).", "r²SCAN+SOC single point with band energies (10 atoms, 48 k-points, with a search for the band edges over many further k-points): 13 s on 16 vCPUs (AMD EPYC).", "Together these used 20 vCPU-minutes."]}}